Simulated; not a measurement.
{"material": "amorphous Ge₃₉Sb₂₂Te₃₉", "family": "selector and phase-change alloys", "design": {"base": "Ge", "second": "Te", "second_percent": 39, "third": "Sb", "third_percent": 22, "fourth": null, "fourth_percent": 0}, "nominal_atomic_percent": {"Ge": 39.0, "Sb": 22.0, "Te": 39.0}, "method": "A learned potential (a NEP) cooled 6 melts of about 100 atoms (starting temperature 1200 K) at 0.7 K/ps, under 0.3 GPa, and another, PET-MAD, annealed them. r²SCAN+rVV10 then relaxed each glass's atoms and volume at 0 K. The melts were cooled under a load, which was chosen to bring six trial glasses near their measured densities. So fast a quench leaves more disorder than a real glass has, and the composition may really crystallise or unmix. The cells were relaxed in r²SCAN+rVV10 at one k-point, without spin, first by VASP and then more tightly by our DFT code, which moved a cell's atoms by up to 0.13 Å. The density, the neighbours, the spectrum and HSE06's levels are our DFT code's, of the cells as it left them. The moduli, the formation energy and any dielectric constant are VASP's, of the cells as VASP had left them. A cell counts as relaxed if no force is over 0.15 eV/Å. A learned potential proposes how the ions follow a strain or a field, and directions in which it slides are pinned. That can leave one cell's modulus a fifth too high. The moduli are Voigt's averages, an upper bound. Neighbours are counted within 0.4 Å of the sum of their covalent radii but not across four-membered rings, and their means are over the atoms. The mean bond length averages each kind of bond's median. The formation energy is from the elements' crystals and molecules, whose runs had their own cutoff and k-meshes, with no correction. The electrons' responses are plain r²SCAN's. The spectrum is our DFT code's, of independent electrons on a 2×2×2 mesh, with the empty bands raised by HSE06's shift. Tauc's line is fitted where α is 100,000 to 400,000 per cm. The index is at 1550 nm, from that spectrum alone. The index leaves out the defects' absorption, below the Tauc gap or under 0.25 eV in r²SCAN. A nearly gapless cell's index can be a fifth from the others'. In plain r²SCAN the mean gap of the cells is 0.37 eV at Γ, but 0.12 eV on the spectrum's mesh, so a gap at Γ can overstate a cell's band gap.", "check_against_measurements": {"summary": "Against measurements on chalcogenide films and glasses, this method's mean error, and its root-mean-square error in a change, were: density 3% low and 4% (32 cases, and 1 with no value); Young's modulus 14% low and 20% (32 cases); index 7% high and 11% (18 cases); dielectric constant κ 4% high and 24% (8 cases, and 2 with no value); Tauc gap 22% low and 29% (27 cases). Over amorphous materials of all sorts, they were 1% high and 2% for 50 bond lengths, and 1% high and 13% for 53 coordination numbers. Between like materials the Tauc gap did no better than predicting no change. There were too few cases to judge dielectric constant κ. No formation energy or thermal conductivity was compared. The check didn't have our DFT code's relaxation, spectra and levels, so the errors with those are untested.", "properties": {"density": {"bar": "met", "least_change_taken_as_resolved": "10%"}, "Young's modulus": {"bar": "missed, with an error in a change of 20%, against a bar of 13% and 44% for predicting no change", "least_change_taken_as_resolved": "22%"}, "refractive index": {"bar": "missed, with an error in a change of 11%, against a bar of 3.5% and 22% for predicting no change", "least_change_taken_as_resolved": "13%"}, "mean bond length": {"bar": "missed, with an error in a change of 2.7% among films, against a bar of 2% and 22% for predicting no change", "least_change_taken_as_resolved": "4%"}, "mean coordination number": {"bar": "missed, with an error in a change of 13% (15% among films), against a bar of 10% and 69% for predicting no change", "least_change_taken_as_resolved": "17%"}}, "failed": {"Tauc gap, between like materials": "an error in a change of 29%, against a bar of 9% and 24% for predicting no change"}}, "density_g_per_cm3": {"mean": 5.666, "standard_error": 0.026, "cells": 6}, "youngs_modulus_gpa": null, "refractive_index": {"mean": 5.072, "standard_error": 0.054, "cells": 6}, "tauc_gap_ev": {"mean": 0.385, "standard_error": 0.02, "cells": 6}, "mean_coordination": {"mean": 3.083, "standard_error": 0.01, "cells": 6}, "mean_bond_length_angstrom": {"mean": 2.708, "standard_error": 0.005, "cells": 6}, "formation_energy_ev_per_atom": {"mean": 0.085, "standard_error": 0.004, "cells": 6}, "reuss_lower_bound_on_youngs_modulus_gpa": null, "neighbours": {"Ge": {"Ge": {"number": 1.359, "median_distance_angstrom": 2.514}, "Sb": {"number": 0.679, "median_distance_angstrom": 2.699}, "Te": {"number": 1.705, "median_distance_angstrom": 2.698}}, "Sb": {"Ge": {"number": 1.205, "median_distance_angstrom": 2.699}, "Sb": {"number": 0.803, "median_distance_angstrom": 2.928}, "Te": {"number": 1.174, "median_distance_angstrom": 2.869}}, "Te": {"Ge": {"number": 1.705, "median_distance_angstrom": 2.698}, "Sb": {"number": 0.662, "median_distance_angstrom": 2.869}}}, "spectrum": {"note": "Near and below the gap it includes the defect states that so fast a quench leaves. There one cell's transition can dominate, and so coarse a mesh can exaggerate it. Points that those lowest transitions dominate are left out.", "photon_energy_ev": [0.9, 1.4, 1.9, 2.4, 2.9, 3.4], "epsilon_2": [11.448, 15.677, 18.799, 20.065, 19.561, 17.713]}, "each_cells_hse06_gap_between_levels_at_gamma_ev": [0.357, 0.492, 0.456, 0.62, 0.754, 0.593], "hse06_shift_of_the_spectrum_ev": 0.224, "each_cells_refractive_index": [5.198, 4.962, 5.059, 4.875, 5.129, 5.208], "notes_on_the_results": {"why_null": "Values of youngs_modulus_gpa and reuss_lower_bound_on_youngs_modulus_gpa that aren't known to be sound are left out.", "remarks": ["Cell 1 gave no response to a field. As VASP had left it, its gap in r²SCAN is under 0.25 eV, which is too narrow for a finite field.", "Cell 2 gave no response to a field. As VASP had left it, its gap in r²SCAN is under 0.25 eV, which is too narrow for a finite field.", "Cell 3 gave no response to a field. As VASP had left it, its gap in r²SCAN is under 0.25 eV, which is too narrow for a finite field.", "Cell 4 gave no response to a field. As VASP had left it, its gap in r²SCAN is under 0.25 eV on the spectrum's finer mesh, which is too narrow for a finite field, and its response is left out.", "HSE06's highest filled and lowest empty levels at Γ may be a defect's.", "HSE06's shift is how much further apart it puts the six levels on each side of the gap, on average, than r²SCAN does.", "Tauc's line is fitted to the cells' mean r²SCAN spectrum of independent electrons, raised by HSE06's shift, where α is 100,000 to 400,000 cm⁻¹.", "The cells that have a spectrum have a mean density of 5.666 g/cm³.", "These cells' mean spectrum absorbs at the index's wavelength (α is about 80,000 cm⁻¹), so that figure is the real part."]}, "run_times": ["melt and quench on a learned NEP in LAMMPS, and an anneal on PET-MAD-S 1.6, 6 runs (100 atoms): 724 to 1,185 s each on 4 vCPUs (AMD EPYC, Intel Xeon).", "r²SCAN+rVV10 relaxation in our DFT code, 6 runs (100 atoms): 45 to 74 s each on 8 vCPUs (AMD EPYC).", "r²SCAN optical spectrum and HSE06 levels in our DFT code, 6 runs (100 atoms): 112 to 141 s each on 16 vCPUs (AMD EPYC)."]}